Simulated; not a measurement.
{"formula": "Ca3Zn6Ge5", "space_group": "Pmmn", "property": "electric field gradients and quadrupole couplings", "method": {"name": "r²SCAN", "program": "dft", "known_error": "In our tests on 74 crystals, 83 quadrupole couplings of various elements lay typically 10% from the measured ones, and within 25% four times in five, though small ones can be far off."}, "notes": ["The gradients are for atoms at rest. Vzz is the tensor's principal value of largest size. A coupling is the size of eQVzz/h, for the isotope's tabulated quadrupole moment Q (Stone, IAEA, INDC(NDS)-0833, 2021). A site's number counts its element's sites in the structure's order."], "caution": "Some of these results are doubtful; see the notes after them.", "values": {"sites": {"Ca1": {"Vzz_1e21_V_per_m2": 0.94, "asymmetry": 0.16, "isotope": "43Ca", "quadrupole_coupling_size_MHz": 0.93, "highest_NQR_line_MHz": 0.199}, "Ca2": {"Vzz_1e21_V_per_m2": 0.98, "asymmetry": 0.38, "isotope": "43Ca", "quadrupole_coupling_size_MHz": 0.966, "highest_NQR_line_MHz": 0.204}, "Zn1": {"Vzz_1e21_V_per_m2": 1.56, "asymmetry": 0.82, "Vzz_axis": "along b", "isotope": "67Zn", "quadrupole_coupling_size_MHz": 4.59, "highest_NQR_line_MHz": 1.25}, "Zn2": {"Vzz_1e21_V_per_m2": 3.57, "asymmetry": 0.1, "Vzz_axis": "along c", "isotope": "67Zn", "quadrupole_coupling_size_MHz": 10.5, "highest_NQR_line_MHz": 3.15}, "Zn3": {"Vzz_1e21_V_per_m2": -1.95, "asymmetry": 0.24, "Vzz_axis": "at 32° to its shortest bond (to Ge)", "isotope": "67Zn", "quadrupole_coupling_size_MHz": 5.76, "highest_NQR_line_MHz": 1.71}, "Zn4": {"Vzz_1e21_V_per_m2": -1.92, "asymmetry": 0.21, "Vzz_axis": "along c (towards a neighbouring Ge)", "isotope": "67Zn", "quadrupole_coupling_size_MHz": 5.68, "highest_NQR_line_MHz": 1.69}, "Ge1": {"Vzz_1e21_V_per_m2": 1.18, "asymmetry": 0.27, "isotope": "73Ge", "quadrupole_coupling_size_MHz": 5.6, "highest_NQR_line_MHz": 0.927}, "Ge2": {"Vzz_1e21_V_per_m2": -8.45, "asymmetry": 0.84, "isotope": "73Ge", "quadrupole_coupling_size_MHz": 40.1, "highest_NQR_line_MHz": 6.28}, "Ge3": {"Vzz_1e21_V_per_m2": 0.88, "asymmetry": 0.41, "isotope": "73Ge", "quadrupole_coupling_size_MHz": 4.17, "highest_NQR_line_MHz": 0.685}}}, "structure": {"origin_choice": 2, "cell": {"a": 4.074, "b": 12.331, "c": 10.745}, "sites": [["Ca", "2a", 0.25, 0.25, 0.247], ["Ca", "4e", 0.25, 0.5896, 0.249], ["Zn", "2b", 0.25, 0.75, -0.0079], ["Zn", "2b", 0.25, 0.75, 0.4906], ["Zn", "4e", 0.25, 0.0849, 1.0026], ["Zn", "4e", 0.25, 0.5719, 0.6228], ["Ge", "2a", 0.25, 0.25, 0.8599], ["Ge", "4e", 0.25, 0.1162, 0.5171], ["Ge", "4e", 0.25, 0.5802, 0.8535]], "relaxed_in": "r²SCAN", "starting_structure": "a calculated one from the Alexandria database"}, "ground_state": {"method": "r²SCAN", "program": "dft", "energy_above_hull_meV_per_atom": 45, "magnetic_order": "none"}, "notes_on_the_results": {"notes": ["At Zn1, a coarser mesh of k-points changes the gradient by 6%.", "At Ca1, Ca2, Ge1, Ge2 and Ge3, a coarser mesh of k-points may change the gradient by up to a quarter, or by 0.04 × 10²¹ V/m² where it is small.", "Where the asymmetry is near 1, Vzz's sign and axis say little."]}, "run_times": {"this_property": ["r²SCAN single point with electric field gradients, 2 runs (28 atoms): 21 s (96 k-points) and 62 s (216 k-points) on 16 vCPUs (Intel Xeon)."]}}